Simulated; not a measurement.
{"formula": "MoTe2", "space_group": "P2_1/m", "property": "core-level shift in X-ray photoemission", "of": {"line": "Te 3d", "reference": "NiTe₂, in space group 164"}, "method": {"name": "r²SCAN without spin–orbit coupling, with a core electron lifted to the Fermi level on one atom in a supercell of 48 atoms, and the valence electrons relaxed (ΔSCF). Our own script subtracts the reference crystal's result", "program": "VASP 6.6.1", "known_error": "In our tests on 43 lines of metals it missed the measured shifts by 0.3 eV on average, and Pd's and Pt's in intermetallics were about 0.6 too high."}, "notes": ["The sites of Te are numbered as the structure lists them, and a value without a site is the mean over its atoms.", "A positive shift is a higher binding energy than the reference's. The initial-state part is from the level's depth in the ground state, and the screening part is positive where the hole is screened less well than in the reference. Satellites, vibrations and surfaces are left out.", "The level's depth is from the crystal's own cell, and the screening part from two runs of the supercell with the same settings, with the hole and without. There the hole's atom is a species of its own, and the others may have softer PAW files.", "The reference was calculated at its measured structure."], "structure": {"cell": {"a": 6.321, "b": 3.493, "c": 14.178, "beta": 92.65}, "sites": [["Mo", "2e", 0.1791, 0.25, 0.4929], ["Mo", "2e", 0.6807, 0.25, 0.0074], ["Te", "2e", 0.0838, 0.25, 0.1022], ["Te", "2e", 0.4078, 0.25, 0.8549], ["Te", "2e", 0.5614, 0.25, 0.3976], ["Te", "2e", 0.9356, 0.25, 0.645]], "relaxed_in": "r²SCAN+rVV10", "starting_structure": "a calculated one from the Materials Project"}, "values": {"binding_energy_from_the_fermi_level_eV": 572.52, "binding_energy_shift_eV": -0.1, "initial_state_part_eV": -0.51, "screening_part_eV": 0.41, "binding_energy_from_the_fermi_level_by_site_eV": {"Te1": 572.37, "Te2": 572.65, "Te3": 572.38, "Te4": 572.67}, "binding_energy_shift_by_site_eV": {"Te1": -0.25, "Te2": 0.03, "Te3": -0.24, "Te4": 0.05}, "initial_state_part_by_site_eV": {"Te1": -0.57, "Te2": -0.48, "Te3": -0.55, "Te4": -0.45}, "screening_part_by_site_eV": {"Te1": 0.31, "Te2": 0.51, "Te3": 0.31, "Te4": 0.51}, "counted_from": "the Fermi level", "reference_counted_from": "the Fermi level"}, "ground_state": {"method": "r²SCAN+rVV10", "program": "our DFT code", "energy_above_hull_meV_per_atom": 15, "magnetic_order": "none"}, "notes_on_the_results": {"notes": ["The remaining notes are on the crystal's structure and ground state.", "The crystal lies 15 meV per atom above another structure of this formula, a measured one (COD 9009147) in space group P6_3/mmc."]}, "run_times": {"this_property": ["VASP, r²SCAN ground state with its core levels, 2 runs: 87 s (3 atoms, 3,757 k-points) and 3.3 min (12 atoms, 288 k-points) on 16 vCPUs.", "VASP, r²SCAN ΔSCF core-level binding energy from a ground state and a core-hole run, 5 runs: from 8.9 min to 15 min (both of those: 48 atoms, 24 k-points) on 16 vCPUs, summing to 55 min.", "Together these used 16 vCPU-hours.", "Its runs, timed or not, include those on its reference."]}}